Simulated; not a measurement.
{"formula": "AgVO2F2", "space_group": "P2_1/m", "property": "infrared spectrum", "method": {"name": "r²SCAN, from the harmonic vibrations at Γ and the Born charges", "program": "dft", "known_error": "In our tests of r²SCAN on 200 measured infrared and Raman lines of 41 crystals, half of the frequencies were within 1.6% and nine in ten within 7%, soft ones worst, but no intensity was compared with a measurement."}, "notes": ["By symmetry, the optical modes are 12Ag + 6Bg, seen in Raman spectra alone; and 5Au + 10Bu, seen in infrared spectra alone.", "Only a few kinds of bond are examined in naming a mode's motion, so it may also stretch others.", "The lines are at their harmonic, transverse frequencies, and a negative one is imaginary. Stability away from Γ wasn't calculated. Intensities are areas, averaged over directions and for a mole of the formula as it's written. A relative one has the largest as 100, and is null where symmetry forbids the line. Brackets give the direction of the field that is absorbed. Only the main shares of the kinetic energy are given.", "The remaining notes are on the crystal's structure and ground state.", "r²SCAN puts Cu's and Ag's filled d levels too high, so such a compound's gap is typically 0.8 to 1.5 eV too narrow, and can close."], "caution": "Some of these results are doubtful; see the notes after them.", "values": {"infrared_active_lines": 15, "strongest_line_cm-1": null, "as_calculated_for_the_unstable_structure": {"strongest_line_cm-1": 441, "its_intensity_km_per_mol": 2144, "total_intensity_km_per_mol": 6919, "highest_polar_longitudinal_frequency_cm-1": 1011, "lines": [{"frequency_cm-1": -99, "symmetry": "Au (∥ b)", "relative_intensity": 81, "raman_active": false, "kinetic_energy": "V 54%, F 23%"}, {"frequency_cm-1": -86, "symmetry": "Bg", "relative_intensity": null, "raman_active": true, "kinetic_energy": "V 70%, O 16%"}, {"frequency_cm-1": 48, "symmetry": "Ag", "relative_intensity": null, "raman_active": true, "kinetic_energy": "Ag 72%"}, {"frequency_cm-1": 55, "symmetry": "Bg", "relative_intensity": null, "raman_active": true, "kinetic_energy": "Ag 90%"}, {"frequency_cm-1": 76, "symmetry": "Ag", "relative_intensity": null, "raman_active": true, "kinetic_energy": "Ag 68%"}, {"frequency_cm-1": 85, "symmetry": "Bu (⊥ b)", "relative_intensity": 1, "raman_active": false, "kinetic_energy": "F 36%, Ag 29%, O 27%"}, {"frequency_cm-1": 104, "symmetry": "Bu (⊥ b)", "relative_intensity": 4, "raman_active": false, "kinetic_energy": "Ag 44%, F 27%, O 18%"}, {"frequency_cm-1": 111, "symmetry": "Au (∥ b)", "relative_intensity": 34, "raman_active": false, "kinetic_energy": "Ag 43%, F 39%, O 16%"}, {"frequency_cm-1": 113, "symmetry": "Ag", "relative_intensity": null, "raman_active": true, "kinetic_energy": "F 43%, Ag 21%, O 20%"}, {"frequency_cm-1": 152, "symmetry": "Ag", "relative_intensity": null, "raman_active": true, "kinetic_energy": "F 42%, V 26%, O 20%"}, {"frequency_cm-1": 186, "symmetry": "Bg", "relative_intensity": null, "raman_active": true, "kinetic_energy": "F 78%"}, {"frequency_cm-1": 191, "symmetry": "Bu (⊥ b)", "relative_intensity": 1, "raman_active": false, "kinetic_energy": "O 31%, Ag 29%, F 25%"}, {"frequency_cm-1": 195, "symmetry": "Ag", "relative_intensity": null, "raman_active": true, "kinetic_energy": "F 35%, V 26%, Ag 22%"}, {"frequency_cm-1": 224, "symmetry": "Ag", "relative_intensity": null, "raman_active": true, "kinetic_energy": "F 61%, O 23%"}, {"frequency_cm-1": 231, "symmetry": "Bu (⊥ b)", "relative_intensity": 2, "raman_active": false, "kinetic_energy": "F 71%, O 19%"}, {"frequency_cm-1": 237, "symmetry": "Bg", "relative_intensity": null, "raman_active": true, "kinetic_energy": "F 99%"}, {"frequency_cm-1": 241, "symmetry": "Au (∥ b)", "relative_intensity": 6, "raman_active": false, "kinetic_energy": "F 89%"}, {"frequency_cm-1": 248, "symmetry": "Au (∥ b)", "relative_intensity": 17, "raman_active": false, "kinetic_energy": "O 70%, V 19%"}, {"frequency_cm-1": 254, "symmetry": "Bg", "relative_intensity": null, "raman_active": true, "kinetic_energy": "O 82%, V 18%"}, {"frequency_cm-1": 291, "symmetry": "Ag", "relative_intensity": null, "raman_active": true, "kinetic_energy": "O 75%, F 21%"}, {"frequency_cm-1": 332, "symmetry": "Bu (⊥ b)", "relative_intensity": 0, "raman_active": false, "kinetic_energy": "O 57%, F 39%"}, {"frequency_cm-1": 346, "symmetry": "Bu (⊥ b)", "relative_intensity": 10, "raman_active": false, "kinetic_energy": "O 45%, F 29%, V 24%"}, {"frequency_cm-1": 364, "symmetry": "Ag", "relative_intensity": null, "raman_active": true, "kinetic_energy": "O 65%, V 21%"}, {"frequency_cm-1": 400, "symmetry": "Bu (⊥ b)", "relative_intensity": 5, "raman_active": false, "kinetic_energy": "O 71%, V 21%"}, {"frequency_cm-1": 441, "symmetry": "Au (∥ b)", "relative_intensity": 100, "raman_active": false, "kinetic_energy": "O 78%, F 22%", "motion": "stretches V–O"}, {"frequency_cm-1": 454, "symmetry": "Ag", "relative_intensity": null, "raman_active": true, "kinetic_energy": "F 58%, O 35%"}, {"frequency_cm-1": 459, "symmetry": "Bu (⊥ b)", "relative_intensity": 20, "raman_active": false, "kinetic_energy": "F 57%, O 22%, V 21%"}, {"frequency_cm-1": 482, "symmetry": "Ag", "relative_intensity": null, "raman_active": true, "kinetic_energy": "O 47%, F 31%, V 22%"}, {"frequency_cm-1": 538, "symmetry": "Ag", "relative_intensity": null, "raman_active": true, "kinetic_energy": "F 75%, V 20%"}, {"frequency_cm-1": 557, "symmetry": "Bu (⊥ b)", "relative_intensity": 18, "raman_active": false, "kinetic_energy": "F 74%, V 21%"}, {"frequency_cm-1": 568, "symmetry": "Bg", "relative_intensity": null, "raman_active": true, "kinetic_energy": "O 92%", "motion": "stretches V–O"}, {"frequency_cm-1": 972, "symmetry": "Bu (⊥ b)", "relative_intensity": 24, "raman_active": false, "kinetic_energy": "O 77%, V 23%", "motion": "stretches V–O"}, {"frequency_cm-1": 1015, "symmetry": "Ag", "relative_intensity": null, "raman_active": true, "kinetic_energy": "O 75%, V 25%", "motion": "stretches V–O"}]}}, "structure": {"cell": {"a": 6.589, "b": 3.515, "c": 7.101, "beta": 107.29}, "sites": [["Ag", "2e", 0.1159, 0.25, 0.2529], ["V", "2e", 0.3678, 0.25, 0.7978], ["O", "2e", 0.2068, 0.25, 0.5789], ["O", "2e", 0.5908, 0.25, 0.1302], ["F", "2e", 0.1432, 0.25, 0.9201], ["F", "2e", 0.6196, 0.25, 0.7355]], "relaxed_in": "r²SCAN", "starting_structure": "a calculated one from the Open Quantum Materials Database"}, "ground_state": {"method": "r²SCAN", "program": "dft", "energy_above_hull_meV_per_atom": 9, "magnetic_order": "none"}, "notes_on_the_results": {"notes": ["The second strongest line, at 99i cm⁻¹, is 81% as strong as the strongest, so a small error could make them change places. No line or strength counts as a value, since the structure is unstable.", "The Born charges, as means over directions and each element's atoms, are 1.32 for Ag, 5.93 for V, −2.21 for O and −1.42 for F. A line's dipole needn't follow from the mean Born charges, since their principal values run from 4.04 to 9.23 for V, from −7.31 to −0.62 for O and from −2.34 to −0.50 for F.", "An imaginary frequency means that in r²SCAN the crystal would distort along that vibration. Moving the atoms along the vibration at 99i cm⁻¹ would lower the space group to P2_1."]}, "run_times": {"this_property": ["r²SCAN DFPT Γ-point phonons, permittivity and Born charges with their ground state (12 atoms, 144 k-points, further k-points of its own for the field's response): 89 s on 16 vCPUs (Intel Xeon)."]}}